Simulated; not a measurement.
{"formula": "TiHg2Cd", "space_group": "P4/mmm", "property": "magnetic ground state among collinear orders", "method": {"name": "r²SCAN", "program": "dft", "known_error": "On metals with no moment on V to Ni or in an f shell in our tests, it told rightly whether a magnet has a net moment or is an antiferromagnet in 4 of 7, gave moments to 7 of 18 that have no magnetic order, and made weak magnets' moments several times too large. Its competing phases and elements may have used one too. Put on one zero, their energies agreed within 0.13 meV per atom in nine of ten, but about one magnetic run in fifty ended in another state."}, "notes": ["The moments are spins alone, and a site's is that within a sphere whose radius is about 0.4 of its atom's shortest bond.", "The values with spin–orbit coupling rest on a further run, with no atom moved and the spins started along c. All the others leave it out.", "r²SCAN can give a metal moments that are too large, or that the real one lacks, and can choose the wrong order."], "caution": "Some of these results are doubtful; see the notes after them.", "structure": {"cell": {"a": 4.413, "c": 4.13}, "sites": [["Ti", "1a", 0, 0, 0], ["Hg", "2e", 0, 0.5, 0.5], ["Cd", "1c", 0.5, 0.5, 0]], "relaxed_in": "r²SCAN", "starting_structure": "a calculated one from the Materials Project"}, "values": {"magnetic_order": "ferromagnetic", "kind_of_order_is_decided_in_this_method": true, "net_moment_μB_per_formula_unit": 1.55, "magnetisation_T": 0.22, "site_moments_μB": {"Ti": 1.28}, "spin_polarisation_at_fermi_level_percent": -15, "with_spin_orbit": {"sizes_of_spin_moments_μB": {"Ti": 1.28}, "net_spin_moment_μB_per_formula_unit": 1.55}, "without_it_on_the_same_k_points": {"sizes_of_spin_moments_μB": {"Ti": 1.3}, "net_spin_moment_μB_per_formula_unit": 1.57}, "list_of_orders": [{"order": "parallel spins", "energy_meV_per_magnetic_atom": 0}, {"order": "spins opposed in none of the Ti–Ti pairs at 4.15 Å and half at 4.40 Å", "energy_meV_per_magnetic_atom": 1.7}, {"order": "spins opposed in all of the Ti–Ti pairs at 4.15 Å and all at 4.40 Å", "energy_meV_per_magnetic_atom": 5.0}, {"order": "spins opposed in none of the Ti–Ti pairs at 4.15 Å and all at 4.40 Å", "energy_meV_per_magnetic_atom": 23}]}, "ground_state": {"method": "r²SCAN", "program": "dft", "energy_above_hull_meV_per_atom": 60}, "notes_on_the_results": {"notes": ["By their coarse meshes of k-points, the list's energies can be several meV off.", "The polarisation is averaged over about 0.1 eV, and is negative since it favours the minority spin.", "This is the lowest state found from eight collinear starts. The list's distances and energies, per Ti, are from rougher runs with fewer k-points, on the structure relaxed from parallel spins. With the two compared states relaxed and with the full k-points, the best other state lies 4.3 meV per Ti higher. The list leaves out further states, from +24 up."]}}